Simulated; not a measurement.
{"formula": "Ba2ScAlO5", "space_group": "Cm", "property": "band gap", "method": {"name": "HSE06, without phonons or spin–orbit coupling, but for the values that name the coupling", "program": "dft", "known_error": "In our tests on 150 semiconductors to which it gave 1 to 4 eV, HSE06 missed the measured gap by 0.3 eV on average, and was up to about 1 eV too narrow in ionic ones."}, "values": {"band_gap_eV": 3.31, "gap_type": "direct", "valence_top_at": "Γ", "conduction_bottom_at": "Γ", "least_direct_gap_eV": 3.31, "band_gap_with_spin_orbit_eV": 3.32}, "structure": {"cell": {"a": 10.069, "b": 5.774, "c": 14.472, "beta": 90.61}, "sites": [["Ba", "2a", 0, 0, 0], ["Ba", "2a", 0.0024, 0, 0.2993], ["Ba", "2a", 0.3193, 0, 0.1497], ["Ba", "2a", 0.3504, 0, 0.658], ["Ba", "2a", 0.667, 0, 0.8343], ["Ba", "2a", 0.6768, 0, 0.4601], ["Sc", "2a", 0.008, 0, 0.5373], ["Sc", "2a", 0.3309, 0, 0.9075], ["Sc", "2a", 0.3377, 0, 0.3909], ["Al", "2a", 0.6447, 0, 0.0516], ["Al", "2a", 0.647, 0, 0.2439], ["Al", "2a", 0.9906, 0, 0.7732], ["O", "2a", 0.1653, 0, 0.7881], ["O", "2a", 0.1976, 0, 0.5095], ["O", "2a", 0.489, 0, 0.9925], ["O", "2a", 0.4933, 0, 0.3026], ["O", "2a", 0.9226, 0, 0.6606], ["O", "4b", 0.1182, 0.2871, 0.1475], ["O", "4b", 0.2372, 0.2665, 0.9845], ["O", "4b", 0.242, 0.2673, 0.311], ["O", "4b", 0.4252, 0.2499, 0.8236], ["O", "4b", 0.4386, 0.2415, 0.4714]], "relaxed_in": "r²SCAN", "starting_structure": "a calculated one from the Alexandria database"}, "ground_state": {"method": "r²SCAN", "program": "dft", "energy_above_hull_meV_per_atom": 71, "band_gap_eV": 2.36, "magnetic_order": "none"}, "notes_on_the_results": {"notes": ["The gap with spin–orbit coupling is HSE06's, plus the 0.01 eV that the coupling adds to the gap in r²SCAN on this structure."]}, "run_times": {"this_property": ["HSE06 single point with band energies (27 atoms, 30 k-points, bands at 4 k-points): 55 s on 16 vCPUs (AMD EPYC).", "r²SCAN+SOC single point with band energies (27 atoms, 24 k-points, with a search for the band edges over many further k-points): 87 s on 16 vCPUs (AMD EPYC).", "Together these used 38 vCPU-minutes.", "Of these, the runs added for a study of the band edges with spin–orbit coupling (methods run: r²SCAN+SOC) used 23 vCPU-minutes.", "A calculation may also rest on runs that weren't added for it."]}}